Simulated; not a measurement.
{"formula": "NiZr2Se4", "space_group": "Cm", "property": "optical response and colour of a metal", "method": {"name": "r²SCAN", "program": "dft", "known_error": "In our tests on 21 metals, its reflectance near 633 nm missed the measured one by 4 percentage points in the median, but by 19 to 28 in copper, TiN and AuAl₂, and in an earlier test by 38 in VN."}, "notes": ["The spectrum is that of independent particles, without local fields or spin–orbit coupling. The free electrons' damping isn't calculated, but taken as 0.1 eV. The transitions between bands are smeared by 0.1 eV, and their lifetimes, which would smooth peaks and dips, are left out.", "A reflectance is a flat surface's at normal incidence, and the colour is that of its mirror reflection in daylight. They and ε are means over polarisations. The film is free-standing and has that mean ε, and the sunlight is AM1.5G. The sphere is far smaller than the wavelength, and a value for a range is a mean over photon energy. The dip is the lowest clear local minimum from 390 to 750 nm, and its place is only rough."], "caution": "The crystal's structure or ground state is in some doubt; see the notes after the results.", "structure": {"cell": {"a": 13.854, "b": 3.838, "c": 6.556, "beta": 118.19}, "sites": [["Ni", "2a", 0, 0, 0], ["Zr", "2a", 0.1734, 0, 0.4969], ["Zr", "2a", 0.6612, 0, 0.0016], ["Se", "2a", 0.039, 0, 0.6934], ["Se", "2a", 0.2972, 0, 0.2912], ["Se", "2a", 0.5348, 0, 0.2148], ["Se", "2a", 0.7986, 0, 0.7973]], "relaxed_in": "r²SCAN", "starting_structure": "a guess, made by putting other elements into another crystal's structure, and relaxing or resizing it with learned potentials"}, "values": {"unscreened_plasma_energy_of_free_electrons_eV": null, "polarisation_of_plasmon_and_onset": "none, as they are those of the mean ε", "lowest_plasmon_eV": null, "interband_onset_eV": null, "reflectance_percent": {"450 nm": 35, "550 nm": 36, "633 nm": 36, "650 nm": 36}, "permittivity_at_633_nm": {"ε1": 7.6, "ε2": 9.8}, "dip_in_reflectance": {"wavelength_nm": 480, "reflectance_percent": 34}, "interband_ε2": {"0.5 eV": 3.7, "0.75 eV": 6.2, "1 eV": 16, "1.25 eV": 18, "1.5 eV": 15, "2 eV": 9.8, "3 eV": 11, "5 eV": 8.2}, "colour_CIELAB": {"L*": 66, "a*": 1, "b*": 1, "C*": 1}, "sunlight_absorbed_by_an_opaque_piece_percent": 60, "daylight_through_a_10_nm_film_percent": 40, "width_of_hyperbolic_range_eV": 0.0, "absorption_of_a_small_sphere_in_water_um2_per_um3": {"400 to 700 nm": 12, "700 to 1350 nm": 5.1}, "mean_interband_ε2_from_800_to_2500_nm": 13}, "ground_state": {"method": "r²SCAN", "program": "dft", "energy_above_hull_meV_per_atom": 27, "magnetic_order": "none"}, "notes_on_the_results": {"notes": ["In this method it is a semimetal, whose few free carriers depend on how the Fermi level is smeared. Their plasma energy comes out about 0.3 eV (0.4 at 12° from c, 0.4 along b and 0.2 at 16° from a), which is too rough to count as a value, and the plasmon gets none either.", "Up to 8 eV, the mean ε₂ of the transitions between bands has local peaks of 19 at 1.2 eV, 11 at 3.2 eV and 8.5 at 5.8 eV. It is already over 1 at 0.3 eV, the lowest energy that is looked at, so no onset is given.", "At 633 nm, depending on the polarisation, the reflectance runs from 33 to 39%, a contrast of 6 points.", "Between 0.5 and 5 eV, a small sphere of it in water absorbs with its most prominent peak at 3.96 eV, where its cross-section for each volume is 40 μm² per μm³ and ε is 0.18 + 6.8i for the polarisation that absorbs most. The sphere's plasmon needs ε₁ near −3.5 and a small ε₂.", "From 5.93 eV to 7.71 eV, ε₁ is negative for one polarisation and positive for another, and that is the widest of several such stretches. But to count as hyperbolic it has to be larger in size than ε₂ in both, and no such range is 0.05 eV wide. Within that stretch it comes nearest at 6.09 eV, where ε is −0.90 + 7.7i along b and 0.97 + 8.3i perpendicular to the bc plane.", "The remaining notes are on the crystal's structure and ground state.", "The ground state's bands, in r²SCAN, touch or overlap only slightly, and that functional can close a real gap."]}, "run_times": {"this_property": ["r²SCAN single point with independent-particle optics (7 atoms, 384 k-points, 112 bands, k·p interpolation between the k-points): 2.6 min on 4 vCPUs (AMD EPYC)."]}}